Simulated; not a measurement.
{"formula": "K3IrO3", "space_group": "P6_3/mmc", "property": "relaxed structure and formation energy", "method": {"name": "r²SCAN", "program": "dft", "known_error": "On oxides and halides in our tests, it missed measured formation enthalpies by 0.07 eV per atom and volumes by 1% on average. Its competing phases and elements may have used any of our builds. Put on one zero, their energies agreed within 0.13 meV per atom in nine of ten, but about one magnetic run in fifty ended in another state."}, "notes": ["A learned potential took the relaxation's first steps, and DFT finished it. No distortion of lower symmetry was looked for, except any that an order of spins or orbitals brings, so the crystal may be unstable against one.", "The values with spin–orbit coupling rest on a further run, with no atom moved. All the others leave it out.", "The hull is built from a list of measured and predicted phases of these elements, in the same method. Most of those were relaxed by a learned potential and then loosely by DFT, which in a few left the potential's cell as it was.", "In our tests the cohesive energies of 22 transition metals missed by 0.4 eV per atom on average, and a compound carries its elements' errors in proportion.", "The formation energy is relative to bcc K, fcc Ir and O₂ molecules.", "Our list of phases has no other structure of this formula, so none was compared.", "In our tests on compounds of Rh, Ir, Pd, Pt or Au with oxygen or a halogen, the gap in r²SCAN was typically 30 to 50% narrower than HSE06's, which may itself be too wide."], "structure": {"cell": {"a": 7.99, "c": 5.434}, "sites": [["K", "6h", 0.8182, 0.6364, 0.25], ["Ir", "2c", "1/3", "2/3", 0.25], ["O", "6h", 0.1998, 0.3996, 0.25]], "relaxed_in": "r²SCAN", "before_relaxation": {"source": "a calculated one from the Alexandria database", "space_group": "P6_3/mmc", "cell": {"a": 8.114, "c": 5.506}, "sites": [["K", "6h", 0.8182, 0.6364, 0.25], ["Ir", "2c", "1/3", "2/3", 0.25], ["O", "6h", 0.2001, 0.4002, 0.25]]}}, "values": {"formation_energy_eV_per_atom": -1.243, "energy_above_hull_meV_per_atom": 101, "cohesive_energy_eV_per_atom": 3.84, "band_gap_eV": 1.32, "gap_is_direct": true, "least_direct_gap_eV": 1.32, "density_g_per_cm3": 3.95, "volume_Å3_per_atom": 21.46, "magnetic_order": "none", "formation_energy_with_spin_orbit_eV_per_atom": -1.247, "band_gap_with_spin_orbit_eV": 1.26, "least_direct_gap_with_spin_orbit_eV": 1.29, "dimensions_of_bonding": 3, "is_polar": false, "nearest_neighbours_Å": {"Ir–O": 1.85, "K–O": 2.65}, "neighbours": {"K": "4 O (2 at 2.65 and 2 at 2.73 Å) [KO₄, with angles of 92, 129 and 170°]", "Ir": "3 O at 1.85 Å [IrO₃ trigonal plane]", "O": "1 Ir at 1.85 Å and 4 K (2 at 2.65 and 2 at 2.73 Å)"}, "shortest_distances_of_other_pairs_Å": {"K–Ir": 3.43, "K–K": 3.63}, "lowest_mixture_of_other_formulas": [{"formula": "K4IrO4", "space_group": "C2/m", "share_of_atoms": 0.964, "formation_energy_eV_per_atom": -1.395, "structure_is_from": "the Materials Project"}, {"formula": "Ir", "share_of_atoms": 0.036}], "energy_above_that_mixture_meV_per_atom": 101}, "notes_on_the_results": {"notes": ["No moments survive from a start with parallel spins.", "The band gap is direct, at K."]}, "run_times": {"relaxation_and_ground_state": ["The learned potential PET-MAD, first guess at the structure, which DFT may not use (14 atoms): 20 s on 4 vCPUs (AMD EPYC).", "r²SCAN single point, 3 runs (14 atoms): from 8 s (36 k-points) to 14 s (175 k-points) on 4 vCPUs (Intel Xeon), summing to 36 s.", "r²SCAN relaxation (14 atoms, 45 k-points, 5 steps): 15 s on 4 vCPUs (Intel Xeon).", "r²SCAN single point with band energies, 2 runs (14 atoms, 45 k-points): 9 s (bands at 5 k-points) and 18 s (bands at 43 k-points) on 4 vCPUs (Intel Xeon).", "r²SCAN+SOC single point with band energies (14 atoms, 36 k-points, bands at 7 k-points): 9 s on 16 vCPUs (Intel Xeon).", "Together these used 8.9 vCPU-minutes."]}}